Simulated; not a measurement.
{"formula": "Na3Sr2NpS6", "space_group": "C2/m", "property": "magnetic ground state among collinear orders", "method": {"name": "r²SCAN+rVV10", "program": "dft", "known_error": "On compounds of Ce, Yb and the actinides in our tests, it told rightly whether a magnet has a net moment or is an antiferromagnet in 29 of 41, and gave moments to 30 of 43 that have no magnetic order."}, "notes": ["The moments are spins alone, and a site's is that within a sphere whose radius is about 0.4 of its atom's shortest bond.", "A label such as S1 counts that element's sites, in the structure's order.", "The values with spin–orbit coupling rest on a further run, with no atom moved and the spins started along c. All the others leave it out. A small change in an actinide's spin doesn't show that the coupling matters little.", "A partly filled 5f shell has several states in r²SCAN, and a calculation can end in one that is up to 0.1 eV per atom above the lowest, with another gap and another ranking of the magnetic orders.", "The moments on neptunium are the spins alone, without the orbital moment, which opposes the spin and is usually as large or larger. The real moments on neptunium, and their order, may be quite different, or they may vanish.", "r²SCAN puts the filled 5f levels of neptunium too high and the empty ones too low, so the real gap may be much wider than r²SCAN's."], "caution": "Some of these results are doubtful; see the notes after them.", "values": {"magnetic_order": "antiferromagnetic", "kind_of_order_is_decided_in_this_method": true, "net_moment_μB_per_formula_unit": 0.0, "site_moments_μB": {"Np": [2.37, -2.37], "S1": [0.09, -0.09], "S2": [0.06, -0.06]}, "with_spin_orbit": {"sizes_of_spin_moments_μB": {"Np": 2.18}}, "without_it_on_the_same_k_points": {"sizes_of_spin_moments_μB": {"Np": 2.37}}, "list_of_orders": [{"order": "the ground state's order (spins opposed in all of the Np–Np pairs at 6.96 Å and 2/3 at 7.16 Å)", "energy_meV_per_magnetic_atom": -1.7}, {"order": "spins opposed in none of the Np–Np pairs at 6.96 Å and 2/3 at 7.16 Å", "energy_meV_per_magnetic_atom": -1.3}, {"order": "parallel spins", "energy_meV_per_magnetic_atom": 0}, {"order": "spins opposed in all of the Np–Np pairs at 6.96 Å and none at 7.16 Å", "energy_meV_per_magnetic_atom": 0.1}]}, "structure": {"cell": {"a": 7.156, "b": 12.411, "c": 6.963, "beta": 110.26}, "sites": [["Na", "2a", 0, 0, 0], ["Na", "4g", 0, 0.331, 0], ["Sr", "4h", 0, 0.1677, 0.5], ["Np", "2d", 0, 0.5, 0.5], ["S", "4i", 0.2801, 0, 0.73], ["S", "8j", 0.2311, 0.3492, 0.7395]], "relaxed_in": "r²SCAN+rVV10", "starting_structure": "a calculated one from the Alexandria database"}, "ground_state": {"method": "r²SCAN+rVV10", "program": "dft", "energy_above_hull_meV_per_atom": 38}, "notes_on_the_results": {"notes": ["By their coarse meshes of k-points, the list's energies can be several meV off.", "Spins are opposed in all of the Np–Np pairs at 6.96 Å and in 2/3 at 7.16 Å. With its spins parallel, the net moment is 2.00 μB per formula unit, which counts the spin outside the spheres too.", "This is the lowest state found from seven collinear starts. The list's distances and energies, per Np, are from rougher runs with fewer k-points, on the structure relaxed from parallel spins. With the full k-points, and relaxed only where that promised a gain, this state lies 1.5 meV per Np below parallel spins. Relaxing this order promised next to no gain, so its structure is the one to which the parallel start relaxed. The list leaves out the state without moments, which lies at +991."]}}